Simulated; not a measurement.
{"formula": "La3YSc4O12", "space_group": "Pm", "property": "electronic permittivity and Born charges", "method": {"name": "HSE06 perturbation theory, with the ions held, on the structure from r²SCAN", "program": "dft", "known_error": "In our tests of HSE06 on 19 crystals without moments, the electronic permittivity was typically 2% from the measured one, and at worst 35% too low."}, "notes": ["The indices and the reflectance, at normal incidence, hold well below the gap and above the vibrations, and the polarisability is by Clausius and Mossotti's relation. A single permittivity is a mean over directions, and the single index and the reflectance follow from the mean electronic permittivity. The principal indices are listed lowest first, and the birefringence is their spread.", "Tensors have x along a and y in the plane of a and b, and a Born tensor is that of the atom at its site's listed position, with a row for each direction of the field. An element's sites are numbered in the structure's order.", "The structure's stability wasn't tested in HSE06.", "The remaining notes are on the crystal's structure and ground state.", "The gap in r²SCAN is typically 20 to 30% too narrow, by our tests."], "structure": {"cell": {"a": 5.615, "b": 8.053, "c": 5.783, "beta": 90.09}, "sites": [["La", "1a", 0, 0, 0], ["La", "1a", 0.4758, 0, 0.4926], ["La", "1b", 0.4996, 0.5, 0.5888], ["Y", "1b", 0.9705, 0.5, 0.101], ["Sc", "2c", 0.4875, 0.2546, 0.0416], ["Sc", "2c", 0.9912, 0.2534, 0.5444], ["O", "1a", 0.5857, 0, 0.07], ["O", "1a", 0.8922, 0, 0.5778], ["O", "1b", 0.0897, 0.5, 0.4876], ["O", "1b", 0.3607, 0.5, 0.008], ["O", "2c", 0.1942, 0.1965, 0.2468], ["O", "2c", 0.2945, 0.2012, 0.7395], ["O", "2c", 0.6984, 0.308, 0.3333], ["O", "2c", 0.7962, 0.3144, 0.8484]], "relaxed_in": "r²SCAN", "starting_structure": "a calculated one from the Materials Project"}, "values": {"electronic_permittivity": 4.25, "refractive_index": 2.06, "principal_refractive_indices": [2.038, 2.063, 2.079], "birefringence": 0.041, "reflectance_below_the_gap": 0.12, "electronic_polarisability_Å3_per_formula_unit": 32.4, "electronic_permittivity_tensor": [[4.32, 0, 0.02], [0, 4.16, 0], [0.02, 0, 4.26]], "born_charges_e": [{"site": "La1", "mean": 4.11, "tensor": [[4.39, 0, 0.4], [0, 3.79, 0], [0.19, 0, 4.14]]}, {"site": "La2", "mean": 4.06, "tensor": [[4.24, 0, -0.27], [0, 3.85, 0], [-0.07, 0, 4.11]]}, {"site": "La3", "mean": 4.11, "tensor": [[4.33, 0, -0.24], [0, 3.93, 0], [-0.13, 0, 4.08]]}, {"site": "Y", "mean": 3.81, "tensor": [[3.96, 0, 0.25], [0, 3.58, 0], [0.09, 0, 3.9]]}, {"site": "Sc1", "mean": 3.89, "tensor": [[3.9, 0.09, 0.11], [0.11, 3.83, -0.09], [0.16, -0.16, 3.93]]}, {"site": "Sc2", "mean": 3.89, "tensor": [[3.93, -0.1, -0.08], [-0.16, 3.89, -0.12], [-0.1, -0.15, 3.87]]}, {"site": "O1", "mean": -2.67, "tensor": [[-2.78, 0, 0.33], [0, -3.0, 0], [0.3, 0, -2.23]]}, {"site": "O2", "mean": -2.67, "tensor": [[-2.72, 0, -0.34], [0, -3.03, 0], [-0.32, 0, -2.28]]}, {"site": "O3", "mean": -2.66, "tensor": [[-2.7, 0, -0.37], [0, -3.15, 0], [-0.34, 0, -2.13]]}, {"site": "O4", "mean": -2.61, "tensor": [[-2.54, 0, 0.34], [0, -3.08, 0], [0.36, 0, -2.21]]}, {"site": "O5", "mean": -2.65, "tensor": [[-2.77, -0.07, 0.33], [-0.06, -2.3, -0.24], [0.35, -0.19, -2.88]]}, {"site": "O6", "mean": -2.66, "tensor": [[-2.71, 0, -0.39], [0.04, -2.36, -0.24], [-0.4, -0.2, -2.9]]}, {"site": "O7", "mean": -2.64, "tensor": [[-2.76, 0.02, -0.38], [0.05, -2.29, -0.24], [-0.4, -0.19, -2.86]]}, {"site": "O8", "mean": -2.58, "tensor": [[-2.68, 0.05, 0.34], [0.05, -2.22, -0.15], [0.35, -0.13, -2.85]]}]}, "ground_state": {"method": "r²SCAN", "program": "dft", "energy_above_hull_meV_per_atom": 13, "magnetic_order": "none"}, "run_times": {"this_property": ["HSE06 single point (20 atoms, 12 k-points): 15 s on 16 vCPUs (AMD EPYC).", "HSE06 DFPT permittivity and Born charges with their ground state (20 atoms, 12 k-points, further k-points of its own for the field's response): 75 s on 16 vCPUs (AMD EPYC).", "Together these used 24 vCPU-minutes."]}}